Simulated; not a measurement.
{"material": "amorphous B₀.₅Ti₀.₅O₁.₅N₀.₁₇ on 4H-SiC", "family": "amorphous insulators on GaN and silicon carbide", "design": {"channel": "4H-SiC", "host": "B", "guest": "Ti", "share": 0.5, "nitrogen": 0.1}, "what": "one periodic stack of amorphous B₀.₅Ti₀.₅O₁.₅N₀.₁₇ and 4H-SiC(0001), with two interfaces", "formula": "Ti20B20C120H24N8O70Si120", "method": "Quenched from the melt with the learned potential PET-MAD, and partly relaxed in r²SCAN with the channel's inner planes held. The barriers use this stack's line-up, HSE06 edges for the channel, and dielectric-dependent PBE0 edges for the vibrating glass. The channel is two mirrored halves, whose backs are capped with hydrogen and face each other across a gap.", "check_against_measurements": {"summary": "Barriers for holes were compared with 18 photoemission values from three groups, mostly of simple oxides on GaN. A change of insulator within one group's values was 0.63 eV off, against 1.03 eV for predicting no change, but among the metal oxides alone it was hardly better than predicting no change. Barriers for electrons failed the same check (1.6 eV off, no better than no change), and oxynitrides, the interface's own dipole and the other properties are unchecked.", "properties": {"barrier for holes": {"bar": "missed, with an error in a change of 0.63 eV, where 0.5 was allowed and predicting no change gives 1.03", "least_change_taken_as_resolved": "0.65 eV"}}, "failed": {"barrier for electrons": "an error in a change of 1.63 eV, against a bar of 0.50 and 1.60 for predicting no change"}}, "known_limit": "Against 12 measured cases on GaN and SiC, ten of this method's conduction edges were within about 0.8 eV, as often high as low. MgO's was about 3 eV too low, and that of an oxide of Al and Ti 1.5 eV too high. So a change in the barrier for electrons between insulators was no better than predicting none.", "caveats": ["By our own rule, a cell is partly crystallised if its cations' strongest Bragg peak is over half a perfect crystal's. Glassy ones have 0.15 to 0.4 of it, and some lie between.", "The hybrid's gaps of these glasses can miss those of real films by about 2 eV either way. Silica's is 9.9 eV against a measured 8.9 (Afanas'ev and Stesmans, 2000), and MgO's barriers on GaN are 2.3 eV for holes and 0.1 for electrons, against a measured 1.2 and 2.8 (Supardan and colleagues, 2019)."], "quench_ps": 13.8, "partly_crystallised": false, "strongest_bragg_peak_of_the_cations": 0.192, "barriers_ev": {"electrons": 0.059, "holes": 1.878}, "r2scan_gap_at_one_k_point_ev": 1.844, "largest_force_left_ev_angstrom": 0.527, "structure_from_learned_potential": {"lattice_angstrom": [[9.228, 5.328, 0.0], [-9.228, 5.328, 0.0], [0.0, 0.0, 44.958]], "sites_fractional": [["Si", 0.9994, 0.4978, 0.6097], ["Si", 0.1651, 0.8342, 0.6073], ["Si", 0.9976, 0.0006, 0.6092], ["Si", 0.1624, 0.3309, 0.6083], ["Si", 0.3283, 0.6663, 0.611], ["Si", 0.3322, 0.1652, 0.6099], ["Si", 0.496, 0.5009, 0.6097], ["Si", 0.6655, 0.8335, 0.6086], ["Si", 0.501, 1.0, 0.6095], ["Si", 0.6662, 0.3359, 0.6098], ["Si", 0.8328, 0.6694, 0.6092], ["Si", 0.8308, 0.17, 0.6103], ["C", 0.1643, 0.6658, 0.5955], ["C", 0.3346, 0.0006, 0.5953], ["C", 0.1658, 0.1651, 0.5957], ["C", 0.3299, 0.5005, 0.596], ["C", 0.4972, 0.8311, 0.5962], ["C", 0.4988, 0.3343, 0.5964], ["C", 0.6645, 0.6659, 0.5954], ["C", 0.8315, 0.0027, 0.5957], ["C", 0.6651, 0.1691, 0.5956], ["C", 0.8331, 0.5018, 0.5965], ["C", 0.998, 0.8346, 0.5947], ["C", 0.997, 0.3321, 0.5947], ["Si", 0.1664, 0.666, 0.5536], ["Si", 0.334, 0.0005, 0.5534], ["Si", 0.1664, 0.1661, 0.5536], ["Si", 0.3327, 0.5005, 0.5538], ["Si", 0.4992, 0.8326, 0.5538], ["Si", 0.4998, 0.3334, 0.5539], ["Si", 0.6662, 0.6664, 0.5535], ["Si", 0.8331, 0.0009, 0.5536], ["Si", 0.6665, 0.1673, 0.5537], ["Si", 0.8333, 0.5002, 0.5539], ["Si", 0.9993, 0.8335, 0.5531], ["Si", 0.9991, 0.3329, 0.5533], ["C", 0.1667, 0.5, 0.5397], ["C", 0.3333, 0.8333, 0.5397], ["C", 0.1667, 1.0, 0.5397], ["C", 0.3333, 0.3333, 0.5397], ["C", 0.5, 0.6667, 0.5397], ["C", 0.5, 0.1667, 0.5397], ["C", 0.6667, 0.5, 0.5397], ["C", 0.8333, 0.8333, 0.5397], ["C", 0.6667, 1.0, 0.5397], ["C", 0.8333, 0.3333, 0.5397], ["C", 0.0, 0.6667, 0.5397], ["C", 0.0, 0.1667, 0.5397], ["Si", 0.1667, 0.5, 0.4975], ["Si", 0.3333, 0.8333, 0.4975], ["Si", 0.1667, 1.0, 0.4975], ["Si", 0.3333, 0.3333, 0.4975], ["Si", 0.5, 0.6667, 0.4975], ["Si", 0.5, 0.1667, 0.4975], ["Si", 0.6667, 0.5, 0.4975], ["Si", 0.8333, 0.8333, 0.4975], ["Si", 0.6667, 1.0, 0.4975], ["Si", 0.8333, 0.3333, 0.4975], ["Si", 0.0, 0.6667, 0.4975], ["Si", 0.0, 0.1667, 0.4975], ["C", 0.1667, 0.6667, 0.4835], ["C", 0.3333, 0.0, 0.4835], ["C", 0.1667, 0.1667, 0.4835], ["C", 0.3333, 0.5, 0.4835], ["C", 0.5, 0.8333, 0.4835], ["C", 0.5, 0.3333, 0.4835], ["C", 0.6667, 0.6667, 0.4835], ["C", 0.8333, 0.0, 0.4835], ["C", 0.6667, 0.1667, 0.4835], ["C", 0.8333, 0.5, 0.4835], ["C", 0.0, 0.8333, 0.4835], ["C", 0.0, 0.3333, 0.4835], ["Si", 0.1667, 0.6667, 0.4415], ["Si", 0.3333, 0.0, 0.4415], ["Si", 0.1667, 0.1667, 0.4415], ["Si", 0.3333, 0.5, 0.4415], ["Si", 0.5, 0.8333, 0.4415], ["Si", 0.5, 0.3333, 0.4415], ["Si", 0.6667, 0.6667, 0.4415], ["Si", 0.8333, 0.0, 0.4415], ["Si", 0.6667, 0.1667, 0.4415], ["Si", 0.8333, 0.5, 0.4415], ["Si", 0.0, 0.8333, 0.4415], ["Si", 0.0, 0.3333, 0.4415], ["C", 1.0, 0.5, 0.4277], ["C", 0.1667, 0.8333, 0.4277], ["C", 0.0, 0.0, 0.4277], ["C", 0.1667, 0.3333, 0.4277], ["C", 0.3333, 0.6667, 0.4277], ["C", 0.3333, 0.1667, 0.4277], ["C", 0.5, 0.5, 0.4277], ["C", 0.6667, 0.8333, 0.4277], ["C", 0.5, 1.0, 0.4277], ["C", 0.6667, 0.3333, 0.4277], ["C", 0.8333, 0.6667, 0.4277], ["C", 0.8333, 0.1667, 0.4277], ["Si", 1.0, 0.5, 0.3855], ["Si", 0.1667, 0.8333, 0.3855], ["Si", 0.0, 0.0, 0.3855], ["Si", 0.1667, 0.3333, 0.3855], ["Si", 0.3333, 0.6667, 0.3855], ["Si", 0.3333, 0.1667, 0.3855], ["Si", 0.5, 0.5, 0.3855], ["Si", 0.6667, 0.8333, 0.3855], ["Si", 0.5, 1.0, 0.3855], ["Si", 0.6667, 0.3333, 0.3855], ["Si", 0.8333, 0.6667, 0.3855], ["Si", 0.8333, 0.1667, 0.3855], ["C", 0.1667, 0.6667, 0.3715], ["C", 0.3333, 0.0, 0.3715], ["C", 0.1667, 0.1667, 0.3715], ["C", 0.3333, 0.5, 0.3715], ["C", 0.5, 0.8333, 0.3715], ["C", 0.5, 0.3333, 0.3715], ["C", 0.6667, 0.6667, 0.3715], ["C", 0.8333, 0.0, 0.3715], ["C", 0.6667, 0.1667, 0.3715], ["C", 0.8333, 0.5, 0.3715], ["C", 0.0, 0.8333, 0.3715], ["C", 0.0, 0.3333, 0.3715], ["H", 0.1667, 0.6667, 0.3477], ["H", 0.3333, 0.0, 0.3477], ["H", 0.1667, 0.1667, 0.3477], ["H", 0.3333, 0.5, 0.3477], ["H", 0.5, 0.8333, 0.3477], ["H", 0.5, 0.3333, 0.3477], ["H", 0.6667, 0.6667, 0.3477], ["H", 0.8333, 0.0, 0.3477], ["H", 0.6667, 0.1667, 0.3477], ["H", 0.8333, 0.5, 0.3477], ["H", 0.0, 0.8333, 0.3477], ["H", 0.0, 0.3333, 0.3477], ["Si", 0.0004, 0.5026, 0.0004], ["Si", 0.1681, 0.8387, 0.9978], ["Si", 0.9979, 0.9999, 0.0004], ["Si", 0.1661, 0.3357, 0.9998], ["Si", 0.3348, 0.6678, 0.0004], ["Si", 0.341, 0.1752, 0.9997], ["Si", 0.5012, 0.5062, 0.0014], ["Si", 0.672, 0.8353, 0.0007], ["Si", 0.506, 0.0045, 1.0], ["Si", 0.6626, 0.3363, 0.0008], ["Si", 0.8359, 0.6765, 0.9991], ["Si", 0.8282, 0.167, 0.0001], ["C", 0.1687, 0.6712, 0.0131], ["C", 0.3367, 0.0038, 0.0123], ["C", 0.1686, 0.1689, 0.0122], ["C", 0.3314, 0.5013, 0.0148], ["C", 0.5019, 0.8348, 0.0132], ["C", 0.5006, 0.339, 0.0155], ["C", 0.669, 0.6693, 0.0154], ["C", 0.8337, 0.0042, 0.0148], ["C", 0.6663, 0.1712, 0.0149], ["C", 0.8334, 0.5045, 0.0122], ["C", 0.0042, 0.8368, 0.0144], ["C", 0.9979, 0.3334, 0.0135], ["Si", 0.1671, 0.6678, 0.0556], ["Si", 0.3336, 0.0005, 0.0553], ["Si", 0.1671, 0.167, 0.0554], ["Si", 0.3328, 0.5002, 0.0563], ["Si", 0.5003, 0.8333, 0.0558], ["Si", 0.5, 0.3343, 0.0566], ["Si", 0.6675, 0.6671, 0.0564], ["Si", 0.8333, 0.0006, 0.0562], ["Si", 0.6665, 0.1673, 0.0564], ["Si", 0.8332, 0.5012, 0.0554], ["Si", 0.0009, 0.8337, 0.0559], ["Si", 0.9995, 0.333, 0.0558], ["C", 0.1667, 0.5, 0.0699], ["C", 0.3333, 0.8333, 0.0699], ["C", 0.1667, 1.0, 0.0699], ["C", 0.3333, 0.3333, 0.0699], ["C", 0.5, 0.6667, 0.0699], ["C", 0.5, 0.1667, 0.0699], ["C", 0.6667, 0.5, 0.0699], ["C", 0.8333, 0.8333, 0.0699], ["C", 0.6667, 1.0, 0.0699], ["C", 0.8333, 0.3333, 0.0699], ["C", 0.0, 0.6667, 0.0699], ["C", 0.0, 0.1667, 0.0699], ["Si", 0.1667, 0.5, 0.112], ["Si", 0.3333, 0.8333, 0.112], ["Si", 0.1667, 1.0, 0.112], ["Si", 0.3333, 0.3333, 0.112], ["Si", 0.5, 0.6667, 0.112], ["Si", 0.5, 0.1667, 0.112], ["Si", 0.6667, 0.5, 0.112], ["Si", 0.8333, 0.8333, 0.112], ["Si", 0.6667, 1.0, 0.112], ["Si", 0.8333, 0.3333, 0.112], ["Si", 0.0, 0.6667, 0.112], ["Si", 0.0, 0.1667, 0.112], ["C", 0.1667, 0.6667, 0.126], ["C", 0.3333, 0.0, 0.126], ["C", 0.1667, 0.1667, 0.126], ["C", 0.3333, 0.5, 0.126], ["C", 0.5, 0.8333, 0.126], ["C", 0.5, 0.3333, 0.126], ["C", 0.6667, 0.6667, 0.126], ["C", 0.8333, 0.0, 0.126], ["C", 0.6667, 0.1667, 0.126], ["C", 0.8333, 0.5, 0.126], ["C", 0.0, 0.8333, 0.126], ["C", 0.0, 0.3333, 0.126], ["Si", 0.1667, 0.6667, 0.168], ["Si", 0.3333, 0.0, 0.168], ["Si", 0.1667, 0.1667, 0.168], ["Si", 0.3333, 0.5, 0.168], ["Si", 0.5, 0.8333, 0.168], ["Si", 0.5, 0.3333, 0.168], ["Si", 0.6667, 0.6667, 0.168], ["Si", 0.8333, 0.0, 0.168], ["Si", 0.6667, 0.1667, 0.168], ["Si", 0.8333, 0.5, 0.168], ["Si", 0.0, 0.8333, 0.168], ["Si", 0.0, 0.3333, 0.168], ["C", 1.0, 0.5, 0.1819], ["C", 0.1667, 0.8333, 0.1819], ["C", 0.0, 0.0, 0.1819], ["C", 0.1667, 0.3333, 0.1819], ["C", 0.3333, 0.6667, 0.1819], ["C", 0.3333, 0.1667, 0.1819], ["C", 0.5, 0.5, 0.1819], ["C", 0.6667, 0.8333, 0.1819], ["C", 0.5, 1.0, 0.1819], ["C", 0.6667, 0.3333, 0.1819], ["C", 0.8333, 0.6667, 0.1819], ["C", 0.8333, 0.1667, 0.1819], ["Si", 1.0, 0.5, 0.224], ["Si", 0.1667, 0.8333, 0.224], ["Si", 0.0, 0.0, 0.224], ["Si", 0.1667, 0.3333, 0.224], ["Si", 0.3333, 0.6667, 0.224], ["Si", 0.3333, 0.1667, 0.224], ["Si", 0.5, 0.5, 0.224], ["Si", 0.6667, 0.8333, 0.224], ["Si", 0.5, 1.0, 0.224], ["Si", 0.6667, 0.3333, 0.224], ["Si", 0.8333, 0.6667, 0.224], ["Si", 0.8333, 0.1667, 0.224], ["C", 0.1667, 0.6667, 0.238], ["C", 0.3333, 0.0, 0.238], ["C", 0.1667, 0.1667, 0.238], ["C", 0.3333, 0.5, 0.238], ["C", 0.5, 0.8333, 0.238], ["C", 0.5, 0.3333, 0.238], ["C", 0.6667, 0.6667, 0.238], ["C", 0.8333, 0.0, 0.238], ["C", 0.6667, 0.1667, 0.238], ["C", 0.8333, 0.5, 0.238], ["C", 0.0, 0.8333, 0.238], ["C", 0.0, 0.3333, 0.238], ["H", 0.1667, 0.6667, 0.2618], ["H", 0.3333, 0.0, 0.2618], ["H", 0.1667, 0.1667, 0.2618], ["H", 0.3333, 0.5, 0.2618], ["H", 0.5, 0.8333, 0.2618], ["H", 0.5, 0.3333, 0.2618], ["H", 0.6667, 0.6667, 0.2618], ["H", 0.8333, 0.0, 0.2618], ["H", 0.6667, 0.1667, 0.2618], ["H", 0.8333, 0.5, 0.2618], ["H", 0.0, 0.8333, 0.2618], ["H", 0.0, 0.3333, 0.2618], ["O", 0.145, 0.3184, 0.6443], ["N", 0.1983, 0.9476, 0.6946], ["O", 0.5151, 0.8013, 0.914], ["B", 0.6476, 0.7731, 0.7201], ["O", 0.3085, 0.3353, 0.7988], ["Ti", 0.9208, 0.938, 0.886], ["O", 0.3328, 0.6379, 0.7678], ["O", 0.11, 0.4779, 0.9062], ["B", 0.3081, 0.4157, 0.8664], ["O", 0.3524, 0.3165, 0.6987], ["O", 0.3537, 0.0437, 0.9098], ["O", 0.0843, 0.919, 0.8857], ["B", 0.6693, 0.0943, 0.9486], ["O", 0.7994, 0.1586, 0.9637], ["B", 0.4459, 0.4517, 0.7939], ["O", 0.0156, 0.5059, 0.9639], ["B", 0.5067, 0.2919, 0.9506], ["O", 0.9939, 0.671, 0.9108], ["Ti", 0.1577, 0.4983, 0.9445], ["O", 0.4833, 0.9412, 0.7871], ["Ti", 0.8292, 0.8372, 0.6644], ["O", 0.89, 0.1903, 0.7545], ["O", 0.4523, 0.748, 0.8225], ["O", 0.4876, 0.5048, 0.6458], ["O", 0.8335, 0.6866, 0.6459], ["O", 0.337, 0.6548, 0.9627], ["O", 0.6585, 0.4781, 0.6882], ["B", 0.985, 0.3353, 0.7509], ["O", 0.7191, 0.7895, 0.8706], ["O", 0.6723, 0.3367, 0.6469], ["O", 0.3988, 0.5559, 0.8561], ["O", 0.8602, 0.8638, 0.9214], ["O", 0.8434, 0.7119, 0.9637], ["O", 0.6574, 0.0986, 0.9187], ["Ti", 0.5619, 0.9735, 0.8252], ["B", 0.4512, 0.6262, 0.8302], ["B", 0.811, 0.3697, 0.7225], ["O", 0.1048, 0.8616, 0.8021], ["N", 0.6913, 0.8266, 0.963], ["O", 0.5104, 0.1579, 0.692], ["B", 0.2499, 0.6453, 0.6747], ["O", 0.0434, 0.0826, 0.787], ["Ti", 0.4807, 0.9455, 0.9045], ["O", 0.9572, 0.937, 0.8403], ["O", 0.5391, 0.6502, 0.708], ["O", 0.5347, 0.0155, 0.9636], ["B", 0.1982, 0.8296, 0.7121], ["Ti", 0.0399, 0.3582, 0.6698], ["O", 0.3736, 0.204, 0.9636], ["B", 0.041, 0.2266, 0.8607], ["Ti", 0.6487, 0.1233, 0.6736], ["Ti", 0.8701, 0.0705, 0.7223], ["O", 0.9092, 0.4711, 0.8604], ["N", 0.4479, 0.9326, 0.8625], ["B", 0.1865, 0.5495, 0.772], ["B", 0.704, 0.3957, 0.6751], ["O", 0.8507, 0.6362, 0.7652], ["N", 0.262, 0.7782, 0.9001], ["B", 0.6408, 0.6904, 0.8889], ["Ti", 0.6926, 0.4559, 0.7704], ["O", 0.7919, 0.3536, 0.6913], ["B", 0.4829, 0.4283, 0.9058], ["Ti", 0.1281, 0.9207, 0.8407], ["O", 0.6806, 0.8331, 0.6452], ["Ti", 0.4905, 0.4877, 0.6859], ["Ti", 0.3382, 0.1433, 0.6861], ["Ti", 0.9021, 0.0343, 0.8135], ["N", 0.2341, 0.7589, 0.6881], ["O", 0.6869, 0.1607, 0.8303], ["O", 0.5137, 0.5814, 0.8081], ["O", 0.1741, 0.846, 0.9612], ["O", 0.1624, 0.35, 0.9631], ["O", 0.5177, 0.0015, 0.6455], ["O", 0.3307, 0.1611, 0.6459], ["O", 0.5798, 0.2877, 0.8662], ["O", 0.162, 0.8433, 0.6429], ["B", 0.2999, 0.8258, 0.869], ["O", 0.7051, 0.93, 0.8075], ["O", 0.1028, 0.5977, 0.7853], ["O", 0.5146, 0.3349, 0.9215], ["O", 0.2874, 0.0928, 0.8464], ["O", 0.6946, 0.0447, 0.7023], ["O", 0.0113, 0.0277, 0.7362], ["O", 0.6356, 0.3279, 0.9645], ["O", 0.9707, 0.977, 0.965], ["O", 0.9486, 0.4153, 0.7321], ["O", 0.6365, 0.8278, 0.7469], ["O", 0.1687, 0.3532, 0.8572], ["Ti", 0.1604, 0.8561, 0.9199], ["O", 0.1963, 0.5119, 0.6877], ["B", 0.1002, 0.0926, 0.7593], ["Ti", 0.0468, 0.7246, 0.7735], ["N", 0.5703, 0.5842, 0.9085], ["O", 0.8259, 0.1828, 0.6468], ["O", 0.2509, 0.172, 0.7555], ["O", 0.7028, 0.3432, 0.7411], ["O", 0.9823, 0.2078, 0.6974], ["Ti", 0.5315, 0.6866, 0.943], ["B", 0.3416, 0.2866, 0.7721], ["B", 0.2041, 0.8553, 0.6711], ["O", 0.0002, 0.1364, 0.8848], ["O", 0.7805, 0.8528, 0.7049], ["O", 0.9488, 0.1883, 0.8368], ["O", 0.0027, 0.4836, 0.6457], ["N", 0.3639, 0.3498, 0.886], ["N", 0.4939, 0.4045, 0.7682], ["B", 0.8462, 0.8451, 0.9533], ["O", 0.1758, 0.7659, 0.8514], ["O", 0.7192, 0.4199, 0.8084], ["Ti", 0.737, 0.3427, 0.8428], ["O", 0.98, 0.9867, 0.6459], ["Ti", 0.5074, 0.7902, 0.7789], ["Ti", 0.3972, 0.1851, 0.8804], ["Ti", 0.0604, 0.5971, 0.8849], ["O", 0.1569, 0.7954, 0.7405], ["O", 0.3199, 0.671, 0.6472], ["O", 0.4958, 0.517, 0.9655], ["O", 0.1192, 0.4057, 0.7636]]}, "structure_after_r2scan": {"lattice_angstrom": [[9.228, 5.328, 0.0], [-9.228, 5.328, 0.0], [0.0, 0.0, 44.958]], "sites_fractional": [["Si", 0.0011, 0.4981, 0.6095], ["Si", 0.1669, 0.8342, 0.6079], ["Si", 0.9991, 0.0001, 0.6088], ["Si", 0.1642, 0.3307, 0.608], ["Si", 0.3302, 0.6661, 0.6107], ["Si", 0.3337, 0.1649, 0.6099], ["Si", 0.4974, 0.5001, 0.6095], ["Si", 0.667, 0.8329, 0.6085], ["Si", 0.5025, 0.9993, 0.6094], ["Si", 0.6676, 0.3349, 0.6098], ["Si", 0.834, 0.6684, 0.6088], ["Si", 0.8323, 0.1695, 0.6098], ["C", 0.1658, 0.6663, 0.5956], ["C", 0.3356, 0.0001, 0.5955], ["C", 0.1674, 0.165, 0.5956], ["C", 0.3316, 0.5003, 0.5959], ["C", 0.4988, 0.8308, 0.5961], ["C", 0.5002, 0.3338, 0.5965], ["C", 0.6656, 0.6653, 0.5953], ["C", 0.8328, 0.0021, 0.5956], ["C", 0.6662, 0.1685, 0.5955], ["C", 0.8341, 0.5008, 0.5964], ["C", 0.0, 0.834, 0.5948], ["C", 0.9987, 0.3322, 0.5946], ["Si", 0.1666, 0.6662, 0.5536], ["Si", 0.3341, 0.0003, 0.5536], ["Si", 0.1666, 0.1659, 0.5535], ["Si", 0.333, 0.5005, 0.5538], ["Si", 0.4995, 0.8325, 0.5538], ["Si", 0.5001, 0.3332, 0.5539], ["Si", 0.6662, 0.6662, 0.5535], ["Si", 0.8333, 0.0008, 0.5536], ["Si", 0.6666, 0.1671, 0.5536], ["Si", 0.8335, 0.5001, 0.5538], ["Si", 0.9997, 0.8334, 0.5532], ["Si", 0.9994, 0.3329, 0.5533], ["C", 0.1667, 0.5, 0.5397], ["C", 0.3333, 0.8333, 0.5397], ["C", 0.1667, 1.0, 0.5397], ["C", 0.3333, 0.3333, 0.5397], ["C", 0.5, 0.6667, 0.5397], ["C", 0.5, 0.1667, 0.5397], ["C", 0.6667, 0.5, 0.5397], ["C", 0.8333, 0.8333, 0.5397], ["C", 0.6667, 1.0, 0.5397], ["C", 0.8333, 0.3333, 0.5397], ["C", 0.0, 0.6667, 0.5397], ["C", 0.0, 0.1667, 0.5397], ["Si", 0.1667, 0.5, 0.4975], ["Si", 0.3333, 0.8333, 0.4975], ["Si", 0.1667, 1.0, 0.4975], ["Si", 0.3333, 0.3333, 0.4975], ["Si", 0.5, 0.6667, 0.4975], ["Si", 0.5, 0.1667, 0.4975], ["Si", 0.6667, 0.5, 0.4975], ["Si", 0.8333, 0.8333, 0.4975], ["Si", 0.6667, 1.0, 0.4975], ["Si", 0.8333, 0.3333, 0.4975], ["Si", 0.0, 0.6667, 0.4975], ["Si", 0.0, 0.1667, 0.4975], ["C", 0.1667, 0.6667, 0.4835], ["C", 0.3333, 0.0, 0.4835], ["C", 0.1667, 0.1667, 0.4835], ["C", 0.3333, 0.5, 0.4835], ["C", 0.5, 0.8333, 0.4835], ["C", 0.5, 0.3333, 0.4835], ["C", 0.6667, 0.6667, 0.4835], ["C", 0.8333, 0.0, 0.4835], ["C", 0.6667, 0.1667, 0.4835], ["C", 0.8333, 0.5, 0.4835], ["C", 0.0, 0.8333, 0.4835], ["C", 0.0, 0.3333, 0.4835], ["Si", 0.1667, 0.6667, 0.4415], ["Si", 0.3333, 0.0, 0.4415], ["Si", 0.1667, 0.1667, 0.4415], ["Si", 0.3333, 0.5, 0.4415], ["Si", 0.5, 0.8333, 0.4415], ["Si", 0.5, 0.3333, 0.4415], ["Si", 0.6667, 0.6667, 0.4415], ["Si", 0.8333, 0.0, 0.4415], ["Si", 0.6667, 0.1667, 0.4415], ["Si", 0.8333, 0.5, 0.4415], ["Si", 0.0, 0.8333, 0.4415], ["Si", 0.0, 0.3333, 0.4415], ["C", 1.0, 0.5, 0.4277], ["C", 0.1667, 0.8333, 0.4277], ["C", 0.0, 0.0, 0.4277], ["C", 0.1667, 0.3333, 0.4277], ["C", 0.3333, 0.6667, 0.4277], ["C", 0.3333, 0.1667, 0.4277], ["C", 0.5, 0.5, 0.4277], ["C", 0.6667, 0.8333, 0.4277], ["C", 0.5, 1.0, 0.4277], ["C", 0.6667, 0.3333, 0.4277], ["C", 0.8333, 0.6667, 0.4277], ["C", 0.8333, 0.1667, 0.4277], ["Si", 1.0, 0.5, 0.3855], ["Si", 0.1667, 0.8333, 0.3855], ["Si", 0.0, 0.0, 0.3855], ["Si", 0.1667, 0.3333, 0.3855], ["Si", 0.3333, 0.6667, 0.3855], ["Si", 0.3333, 0.1667, 0.3855], ["Si", 0.5, 0.5, 0.3855], ["Si", 0.6667, 0.8333, 0.3855], ["Si", 0.5, 1.0, 0.3855], ["Si", 0.6667, 0.3333, 0.3855], ["Si", 0.8333, 0.6667, 0.3855], ["Si", 0.8333, 0.1667, 0.3855], ["C", 0.1667, 0.6667, 0.3715], ["C", 0.3333, 0.0, 0.3715], ["C", 0.1667, 0.1667, 0.3715], ["C", 0.3333, 0.5, 0.3715], ["C", 0.5, 0.8333, 0.3715], ["C", 0.5, 0.3333, 0.3715], ["C", 0.6667, 0.6667, 0.3715], ["C", 0.8333, 0.0, 0.3715], ["C", 0.6667, 0.1667, 0.3715], ["C", 0.8333, 0.5, 0.3715], ["C", 0.0, 0.8333, 0.3715], ["C", 0.0, 0.3333, 0.3715], ["H", 0.1667, 0.6667, 0.3477], ["H", 0.3333, 0.0, 0.3477], ["H", 0.1667, 0.1667, 0.3477], ["H", 0.3333, 0.5, 0.3477], ["H", 0.5, 0.8333, 0.3477], ["H", 0.5, 0.3333, 0.3477], ["H", 0.6667, 0.6667, 0.3477], ["H", 0.8333, 0.0, 0.3477], ["H", 0.6667, 0.1667, 0.3477], ["H", 0.8333, 0.5, 0.3477], ["H", 0.0, 0.8333, 0.3477], ["H", 0.0, 0.3333, 0.3477], ["Si", 0.9997, 0.4987, 0.0004], ["Si", 0.1661, 0.8341, 0.9981], ["Si", 0.996, 0.9956, 1.0], ["Si", 0.1658, 0.3323, 0.0003], ["Si", 0.3346, 0.6645, 0.0006], ["Si", 0.3394, 0.1711, 0.9995], ["Si", 0.5009, 0.501, 0.0024], ["Si", 0.6706, 0.831, 0.0009], ["Si", 0.5044, 0.0007, 0.0001], ["Si", 0.6614, 0.3324, 0.0005], ["Si", 0.8345, 0.6713, 0.9997], ["Si", 0.827, 0.1636, 0.0001], ["C", 0.1679, 0.6677, 0.013], ["C", 0.3351, 0.0002, 0.0121], ["C", 0.1671, 0.1648, 0.012], ["C", 0.3314, 0.4985, 0.0149], ["C", 0.5008, 0.8319, 0.0133], ["C", 0.4996, 0.3345, 0.0156], ["C", 0.6679, 0.6657, 0.0158], ["C", 0.833, 0.0013, 0.0145], ["C", 0.6652, 0.1681, 0.0148], ["C", 0.8325, 0.5003, 0.0122], ["C", 0.003, 0.8335, 0.0145], ["C", 0.997, 0.3301, 0.0136], ["Si", 0.167, 0.6673, 0.0556], ["Si", 0.3334, 0.9999, 0.0552], ["Si", 0.1667, 0.1661, 0.0553], ["Si", 0.3328, 0.4997, 0.0564], ["Si", 0.5001, 0.8328, 0.0559], ["Si", 0.5, 0.3335, 0.0566], ["Si", 0.6673, 0.6666, 0.0566], ["Si", 0.8331, 0.0001, 0.0561], ["Si", 0.6663, 0.167, 0.0562], ["Si", 0.8329, 0.5002, 0.0554], ["Si", 0.0007, 0.8333, 0.0559], ["Si", 0.999, 0.3322, 0.0558], ["C", 0.1667, 0.5, 0.0699], ["C", 0.3333, 0.8333, 0.0699], ["C", 0.1667, 1.0, 0.0699], ["C", 0.3333, 0.3333, 0.0699], ["C", 0.5, 0.6667, 0.0699], ["C", 0.5, 0.1667, 0.0699], ["C", 0.6667, 0.5, 0.0699], ["C", 0.8333, 0.8333, 0.0699], ["C", 0.6667, 1.0, 0.0699], ["C", 0.8333, 0.3333, 0.0699], ["C", 0.0, 0.6667, 0.0699], ["C", 0.0, 0.1667, 0.0699], ["Si", 0.1667, 0.5, 0.112], ["Si", 0.3333, 0.8333, 0.112], ["Si", 0.1667, 1.0, 0.112], ["Si", 0.3333, 0.3333, 0.112], ["Si", 0.5, 0.6667, 0.112], ["Si", 0.5, 0.1667, 0.112], ["Si", 0.6667, 0.5, 0.112], ["Si", 0.8333, 0.8333, 0.112], ["Si", 0.6667, 1.0, 0.112], ["Si", 0.8333, 0.3333, 0.112], ["Si", 0.0, 0.6667, 0.112], ["Si", 0.0, 0.1667, 0.112], ["C", 0.1667, 0.6667, 0.126], ["C", 0.3333, 0.0, 0.126], ["C", 0.1667, 0.1667, 0.126], ["C", 0.3333, 0.5, 0.126], ["C", 0.5, 0.8333, 0.126], ["C", 0.5, 0.3333, 0.126], ["C", 0.6667, 0.6667, 0.126], ["C", 0.8333, 0.0, 0.126], ["C", 0.6667, 0.1667, 0.126], ["C", 0.8333, 0.5, 0.126], ["C", 0.0, 0.8333, 0.126], ["C", 0.0, 0.3333, 0.126], ["Si", 0.1667, 0.6667, 0.168], ["Si", 0.3333, 0.0, 0.168], ["Si", 0.1667, 0.1667, 0.168], ["Si", 0.3333, 0.5, 0.168], ["Si", 0.5, 0.8333, 0.168], ["Si", 0.5, 0.3333, 0.168], ["Si", 0.6667, 0.6667, 0.168], ["Si", 0.8333, 0.0, 0.168], ["Si", 0.6667, 0.1667, 0.168], ["Si", 0.8333, 0.5, 0.168], ["Si", 0.0, 0.8333, 0.168], ["Si", 0.0, 0.3333, 0.168], ["C", 1.0, 0.5, 0.1819], ["C", 0.1667, 0.8333, 0.1819], ["C", 0.0, 0.0, 0.1819], ["C", 0.1667, 0.3333, 0.1819], ["C", 0.3333, 0.6667, 0.1819], ["C", 0.3333, 0.1667, 0.1819], ["C", 0.5, 0.5, 0.1819], ["C", 0.6667, 0.8333, 0.1819], ["C", 0.5, 1.0, 0.1819], ["C", 0.6667, 0.3333, 0.1819], ["C", 0.8333, 0.6667, 0.1819], ["C", 0.8333, 0.1667, 0.1819], ["Si", 1.0, 0.5, 0.224], ["Si", 0.1667, 0.8333, 0.224], ["Si", 0.0, 0.0, 0.224], ["Si", 0.1667, 0.3333, 0.224], ["Si", 0.3333, 0.6667, 0.224], ["Si", 0.3333, 0.1667, 0.224], ["Si", 0.5, 0.5, 0.224], ["Si", 0.6667, 0.8333, 0.224], ["Si", 0.5, 1.0, 0.224], ["Si", 0.6667, 0.3333, 0.224], ["Si", 0.8333, 0.6667, 0.224], ["Si", 0.8333, 0.1667, 0.224], ["C", 0.1667, 0.6667, 0.238], ["C", 0.3333, 0.0, 0.238], ["C", 0.1667, 0.1667, 0.238], ["C", 0.3333, 0.5, 0.238], ["C", 0.5, 0.8333, 0.238], ["C", 0.5, 0.3333, 0.238], ["C", 0.6667, 0.6667, 0.238], ["C", 0.8333, 0.0, 0.238], ["C", 0.6667, 0.1667, 0.238], ["C", 0.8333, 0.5, 0.238], ["C", 0.0, 0.8333, 0.238], ["C", 0.0, 0.3333, 0.238], ["H", 0.1667, 0.6667, 0.2618], ["H", 0.3333, 0.0, 0.2618], ["H", 0.1667, 0.1667, 0.2618], ["H", 0.3333, 0.5, 0.2618], ["H", 0.5, 0.8333, 0.2618], ["H", 0.5, 0.3333, 0.2618], ["H", 0.6667, 0.6667, 0.2618], ["H", 0.8333, 0.0, 0.2618], ["H", 0.6667, 0.1667, 0.2618], ["H", 0.8333, 0.5, 0.2618], ["H", 0.0, 0.8333, 0.2618], ["H", 0.0, 0.3333, 0.2618], ["O", 0.1482, 0.3178, 0.6441], ["N", 0.2105, 0.9475, 0.6954], ["O", 0.5425, 0.7877, 0.9086], ["B", 0.6579, 0.7716, 0.7193], ["O", 0.2977, 0.3027, 0.7994], ["Ti", 0.8943, 0.89, 0.8845], ["O", 0.3593, 0.619, 0.7673], ["O", 0.1162, 0.4512, 0.9067], ["B", 0.2886, 0.39, 0.8666], ["O", 0.3623, 0.3173, 0.6995], ["O", 0.351, 0.023, 0.9088], ["O", 0.0704, 0.8786, 0.8864], ["B", 0.6673, 0.0859, 0.9488], ["O", 0.7974, 0.1543, 0.9637], ["B", 0.4427, 0.4122, 0.7998], ["O", 0.0171, 0.5, 0.9639], ["B", 0.5042, 0.2872, 0.9502], ["O", 0.9961, 0.6386, 0.9119], ["Ti", 0.1589, 0.4914, 0.9447], ["O", 0.4934, 0.9245, 0.7906], ["Ti", 0.8334, 0.8355, 0.6637], ["O", 0.9039, 0.1855, 0.7531], ["O", 0.4659, 0.7195, 0.822], ["O", 0.4906, 0.5022, 0.6458], ["O", 0.8349, 0.6843, 0.6455], ["O", 0.3409, 0.651, 0.9626], ["O", 0.6656, 0.4765, 0.6883], ["B", 0.0001, 0.3293, 0.7483], ["O", 0.6961, 0.772, 0.8711], ["O", 0.6758, 0.3338, 0.647], ["O", 0.357, 0.535, 0.8574], ["O", 0.8527, 0.8435, 0.9216], ["O", 0.8393, 0.7023, 0.9643], ["O", 0.6531, 0.082, 0.9187], ["Ti", 0.5664, 0.9343, 0.8284], ["B", 0.4432, 0.5927, 0.8335], ["B", 0.8185, 0.3627, 0.7223], ["O", 0.1218, 0.8274, 0.8045], ["N", 0.6869, 0.8175, 0.9629], ["O", 0.5184, 0.1595, 0.6914], ["B", 0.2554, 0.6433, 0.6745], ["O", 0.0353, 0.015, 0.782], ["Ti", 0.4787, 0.9295, 0.9042], ["O", 0.9474, 0.8804, 0.8391], ["O", 0.547, 0.6494, 0.7079], ["O", 0.5328, 0.0083, 0.9636], ["B", 0.2043, 0.826, 0.7123], ["Ti", 0.0444, 0.3606, 0.669], ["O", 0.3716, 0.1983, 0.9633], ["B", 0.0282, 0.1806, 0.8578], ["Ti", 0.6545, 0.12, 0.6728], ["Ti", 0.8794, 0.0682, 0.7206], ["O", 0.9013, 0.427, 0.8637], ["N", 0.4398, 0.8949, 0.8631], ["B", 0.2116, 0.534, 0.7694], ["B", 0.709, 0.3922, 0.6752], ["O", 0.8587, 0.6065, 0.7708], ["N", 0.2696, 0.756, 0.9038], ["B", 0.5968, 0.7073, 0.893], ["Ti", 0.6996, 0.4238, 0.7737], ["O", 0.799, 0.3516, 0.6911], ["B", 0.4792, 0.4219, 0.9044], ["Ti", 0.1266, 0.8828, 0.8431], ["O", 0.6841, 0.8325, 0.6451], ["Ti", 0.4979, 0.4867, 0.6856], ["Ti", 0.3455, 0.144, 0.686], ["Ti", 0.9044, 0.9788, 0.8106], ["N", 0.2419, 0.7572, 0.6881], ["O", 0.701, 0.1132, 0.839], ["O", 0.5085, 0.527, 0.8181], ["O", 0.1696, 0.8351, 0.9613], ["O", 0.1656, 0.3467, 0.9637], ["O", 0.5202, 0.9997, 0.6455], ["O", 0.3339, 0.1605, 0.6461], ["O", 0.5718, 0.2505, 0.8662], ["O", 0.1652, 0.8431, 0.6436], ["B", 0.2957, 0.7871, 0.8719], ["O", 0.7079, 0.8934, 0.8054], ["O", 0.129, 0.5818, 0.7834], ["O", 0.5084, 0.3264, 0.9208], ["O", 0.2752, 0.0612, 0.8487], ["O", 0.7008, 0.0392, 0.7014], ["O", 0.0317, 0.0348, 0.7306], ["O", 0.633, 0.3231, 0.9642], ["O", 0.9658, 0.9683, 0.9647], ["O", 0.9567, 0.4116, 0.732], ["O", 0.6523, 0.83, 0.7461], ["O", 0.1486, 0.3134, 0.8584], ["Ti", 0.1541, 0.8298, 0.9201], ["O", 0.2012, 0.5101, 0.6876], ["B", 0.1084, 0.0676, 0.7558], ["Ti", 0.0592, 0.7003, 0.7742], ["N", 0.5468, 0.5735, 0.9083], ["O", 0.8286, 0.1826, 0.6464], ["O", 0.2603, 0.1507, 0.7553], ["O", 0.7087, 0.3277, 0.7411], ["O", 0.9846, 0.2101, 0.6962], ["Ti", 0.5268, 0.6687, 0.9447], ["B", 0.3446, 0.2603, 0.7737], ["B", 0.2132, 0.8554, 0.6714], ["O", 0.9722, 0.0879, 0.8813], ["O", 0.7903, 0.8483, 0.7043], ["O", 0.9595, 0.1417, 0.8306], ["O", 0.0055, 0.4845, 0.6456], ["N", 0.3643, 0.3359, 0.8834], ["N", 0.5004, 0.3735, 0.7744], ["B", 0.8415, 0.8345, 0.9536], ["O", 0.1688, 0.7231, 0.8549], ["O", 0.7274, 0.3623, 0.8091], ["Ti", 0.7346, 0.2956, 0.8456], ["O", 0.9828, 0.9862, 0.6456], ["Ti", 0.5261, 0.7824, 0.7787], ["Ti", 0.3907, 0.1684, 0.8808], ["Ti", 0.0558, 0.5601, 0.8856], ["O", 0.1554, 0.7853, 0.7403], ["O", 0.3237, 0.6689, 0.6469], ["O", 0.4973, 0.5068, 0.9662], ["O", 0.1406, 0.3959, 0.758]]}, "definitions": "The barrier for holes is the channel's valence edge less the insulator's, and that for electrons is the insulator's conduction edge less the channel's. By our own rule, the glass's valence edge passes over one filled level for every 20 anions, which in oxides usually puts it 0.2 to 0.7 eV under the highest, and with nitrogen can put it further. Its conduction edge passes over up to as many empty levels that are spread over fewer than ten atoms.", "run_times": ["r²SCAN and HSE06 on the channel's crystal (8 atoms): 8 s on 16 vCPUs (Intel Xeon).", "melt, quench and vibrations of the glass with PET-MAD, 6 runs (117 atoms): 2,244 to 2,780 s each on 4 vCPUs (AMD EPYC).", "r²SCAN relaxation of the glass in the DFT code, 6 runs (117 atoms): 202 to 978 s each on 16 vCPUs (AMD EPYC, Intel Xeon).", "levels of the glass in the DFT code, once with HSE06 and twice with dielectric-dependent PBE0, 6 runs (117 atoms): 269 to 354 s each on 16 vCPUs (AMD EPYC).", "melt and quench of the insulator on the channel with PET-MAD, 10 runs (286 atoms): 1,189 to 1,949 s each on 16 vCPUs (AMD EPYC).", "r²SCAN relaxation of the stack in the DFT code, 10 runs (382 atoms): 259 to 404 s each on 16 vCPUs (AMD EPYC, Intel Xeon)."]}